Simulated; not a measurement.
{"title": "H₂O(g) → OH* + H*, at the two atoms of one dimer (bare Si and bare Ge) on otherwise H-covered Si(001)-2×1", "sort": "dissociative adsorption", "process": "epitaxy on Si from the vapour, or its doping, pretreatment or contamination", "equation": "H₂O(g) → OH* + H*", "surface": "H-covered Si(001)-2×1: rows of dimers, eight to a cell. Each dangling bond bears H, except at the reacting site. The site is the two atoms of one dimer (Si and Ge), which are bare. What it costs to uncover a site isn't counted. In the equation, * marks a group on the surface.", "molecules": ["water"], "series": [{"series": "dissociative adsorption, as the reaction changes (crystal: Si; face: (001)-2×1; cover of the other sites: H; at the two atoms of one dimer (bare Si and bare Ge))", "what_changes": "the reaction", "here": "H₂O(g) → OH* + H*"}, {"series": "dissociative adsorption, as the site's atoms change (reaction: H₂O(g) → OH* + H*; crystal: Si; face: (001)-2×1; cover of the other sites: H; site: the two atoms of one dimer)", "what_changes": "the site's atoms", "here": "at the two atoms of one dimer (bare Si and bare Ge)"}, {"series": "dissociative adsorption, as the cover of the other sites changes (reaction: H₂O(g) → OH* + H*; crystal: Si; face: (001)-2×1; at the two atoms of one dimer (bare Si and bare Ge))", "what_changes": "the cover of the other sites", "here": "H"}], "method": {"slab": "The slab has 7 atomic layers, and was built at the bulk's r²SCAN+rVV10 lattice constants. Its lowest two layers are held, as is the underside's ending of H. The top's reconstruction and cover were chosen, and weren't tested against others. For this record DFT relaxed all but the 64 held atoms of the slab's 158 (GeSi₁₁₁H₄₆), in a periodic cell of 15.37 by 15.37 Å at 90° (2.36 nm²) that is 25 Å high.", "dft": "Plane-wave PAW DFT in our DFT code, with a cutoff of 540 eV (around which the plane waves fade out), the single k-point (0.25, 0.25), Gaussian smearing of 0.02 eV and a dipole correction. Each gas is one molecule in a box, at the same cutoff. Structures were converged on r²SCAN+rVV10's own forces, to 0.03 eV/Å unless a doubt says otherwise, by our optimiser, in which a learned potential only chooses the next point. Each energy is then a single point with a search for lower electronic states, magnetic ones included. The values in HSE06-D3(BJ), rev-vdW-DF2, RPBE and ωB97M-V are such single points on r²SCAN+rVV10's structures, and not those methods' own minima or saddles. RPBE has no dispersion term, so can put a state that dispersion binds, as it does a large adsorbed molecule, far too high.", "search": "Paths were searched with the potential PET-MAD (PET-MAD-S 1.6, learned from r²SCAN without spin), with D3(BJ) added. From 2 choices of reacting atoms it relaxed 97 poses with the bonds half made, tried to climb from 7 of them to saddles, and drove the bonds from 10 other starts, and found 13 paths, repeats included. The choices were of these sorts: OH goes to the Si atom and H to the Ge atom; OH goes to the Ge atom and H to the Si atom. 2 of the lowest paths were then tried in DFT. The record gives one that runs downhill from the gas if there is one, and otherwise the lowest, preferring those without side reactions. Each saddle has a negative curvature in DFT, and was followed down on both sides. A lower path, or another reaction altogether, may exist. Any barrier between the gas and the path's start wasn't searched for in DFT.", "clusters": "A value “on a cluster” is the slab's in ωB97M-V, plus the named method's less ωB97M-V's on H14GeOSi8, which is cut from each structure around the reacting atoms, with H on its 12 cut bonds. A gas is its own cluster. Those runs are our DFT code's, all-electron and scalar-relativistic, with the functionals in x2c-TZVPPall with added diffuse functions, and with no counterpoise correction. CCSD(T) is on restricted Hartree–Fock orbitals, with a frozen core and frozen natural orbitals, in x2c-TZVPPall, and MP2 adds the step to x2c-QZVPPall with diffuse functions, without extrapolating. Whatever the cluster leaves out, such as most of a molecule's binding by dispersion, stays the hybrid's. As a test of the cut, the change from r²SCAN+rVV10 to ωB97M-V in the barrier differs by 0.00 eV between cluster and slab, or 0% of that value.", "zero_point_terms": "They are harmonic, from the vibrations of 9 atoms at and around the reacting bonds, with all the others held. Each is for r²SCAN+rVV10's own states, and needn't suit a method whose value is between others.", "warnings": "The optimiser's points go through the program's interface for dynamics, which can warn of a trajectory's energy whenever the search jumps to an unrelated structure. A real change of electronic state at a given structure shows against its single point, and is then listed as a doubt."}, "known_errors": ["This sort of step missed our check against measurements. Against 3 measured activation energies of hydrides' and HCl's sticking on Si(001) and Ge(001), with zero-point terms added and the lowest of our mechanisms for each, r²SCAN+rVV10 was off by 0.33 eV on average (98% of their mean size), and too low in each. On the same structures the error was 0.26 eV (77%) in HSE06-D3(BJ), 0.21 eV (62%) in rev-vdW-DF2, 0.19 eV (57%) in RPBE. An apparent activation energy of sticking is only a rough measure of the saddle's energy from the gas.", "In 94 random steps of this kind, a second search with two to four times the tries found a path more than 0.1 eV lower, or one with no barrier, in 6, where barriers averaged 1.0 eV. Six slower ones hadn't ended, and neither search can find a mechanism that wasn't among its routes.", "On our structures, mostly of non-metals, VASP's single points repeated 133 of r²SCAN+rVV10's barriers to 0.008 eV on average (1% of their mean size), and 159 reaction energies to 0.012 eV (1%). A finer k-mesh moved such values by under 0.01 eV on average (under 1%), and by 0.17 eV at most.", "Energies are electronic ones, extrapolated to no smearing, with no zero-point, thermal or entropy terms and no spin–orbit coupling. They hold for this slab and coverage, and the slab's size wasn't varied for this case."], "reacting_bonds": {"site_and_mechanism": "OH goes to the Si atom and H to the Ge atom", "bonds_to_form": ["O159–Si11", "H160–Ge12"], "bonds_to_break": ["O159–H160"]}, "outcome": "One saddle was found on the path.", "values": [{"quantity": "barrier", "definition": "The energy of the saddle less that of the path's start.", "eV": {"r²SCAN+rVV10": 0.33, "CCSD(T) on a cluster": 0.48, "HSE06-D3(BJ)": 0.44, "rev-vdW-DF2": 0.37, "RPBE": 0.43, "ωB97M-V": 0.52}, "agreement": "The slab's 4 methods with dispersion span 0.19 eV, or 58% of r²SCAN+rVV10's value.", "zero_point_term_to_add_eV": {"r²SCAN+rVV10": -0.16}}, {"quantity": "saddle's energy from the gas", "definition": "The energy of the saddle less that of the reactants apart. It's negative where the saddle lies below the gas's level.", "eV": {"r²SCAN+rVV10": -0.47, "CCSD(T) on a cluster": -0.28, "HSE06-D3(BJ)": -0.31, "rev-vdW-DF2": -0.3, "RPBE": 0.09, "ωB97M-V": -0.36}, "agreement": "The slab's 4 methods with dispersion agree on the sign, and span 0.17 eV, or 36% of r²SCAN+rVV10's value. RPBE, without dispersion, has the opposite sign to r²SCAN+rVV10.", "zero_point_term_to_add_eV": {"r²SCAN+rVV10": -0.05}}, {"quantity": "reverse barrier", "definition": "The energy of the saddle less that of the path's end.", "eV": {"r²SCAN+rVV10": 1.97, "CCSD(T) on a cluster": 2.15, "HSE06-D3(BJ)": 1.98, "rev-vdW-DF2": 1.79, "RPBE": 1.86, "ωB97M-V": 2.16}, "agreement": "The slab's 4 methods with dispersion span 0.37 eV, or 19% of r²SCAN+rVV10's value.", "zero_point_term_to_add_eV": {"r²SCAN+rVV10": -0.06}}, {"quantity": "adsorption energy", "definition": "The energy of the path's start less that of the reactants apart. It's negative where the gas binds, before it reacts. Only places near the reacting sites were searched.", "eV": {"r²SCAN+rVV10": -0.8, "CCSD(T) on a cluster": -0.76, "HSE06-D3(BJ)": -0.75, "rev-vdW-DF2": -0.67, "RPBE": -0.34, "ωB97M-V": -0.88}, "agreement": "The slab's 4 methods with dispersion agree on the sign, and span 0.21 eV, or 26% of r²SCAN+rVV10's value. RPBE, without dispersion, has the same sign as r²SCAN+rVV10.", "zero_point_term_to_add_eV": {"r²SCAN+rVV10": 0.11}}, {"quantity": "reaction energy", "definition": "The energy of the path's end less that of the reactants apart. It's negative where the step releases energy. The product is the minimum in which this path ends, and may not be the lowest.", "eV": {"r²SCAN+rVV10": -2.44, "CCSD(T) on a cluster": -2.43, "HSE06-D3(BJ)": -2.29, "rev-vdW-DF2": -2.09, "RPBE": -1.77, "ωB97M-V": -2.52}, "agreement": "The slab's 4 methods with dispersion agree on the sign, and span 0.43 eV, or 18% of r²SCAN+rVV10's value. RPBE, without dispersion, has the same sign as r²SCAN+rVV10.", "zero_point_term_to_add_eV": {"r²SCAN+rVV10": 0.01}}], "rate_constants": {"about": "log₁₀ of rates in s⁻¹ over one saddle at one site, by harmonic transition-state theory. Each takes its method's energies, and r²SCAN+rVV10's quantum vibrations of the atoms that the zero-point terms cover, with those under 50 cm⁻¹ raised to that. The spread is that of the methods with dispersion. It isn't the whole error, since tunnelling, other paths, anharmonic motion and the other atoms' entropy are left out. None is given where a barrier is too low for the theory, or from a molecule that the method binds by under 3kT. They haven't been checked against measurements, and aren't rates of growth or etching.", "tables": [{"of": "From the gas over the saddle. It's for a free site and an ideal gas at 1 Torr, and holds while adsorbed molecules mostly desorb again. None is given where they would mostly fill the site.", "rates": [{"celsius": 400, "log10_per_second": {"r²SCAN+rVV10": null, "CCSD(T) on a cluster": 4.6, "HSE06-D3(BJ)": 4.8, "rev-vdW-DF2": 4.8, "RPBE": 1.8, "ωB97M-V": null}}, {"celsius": 600, "log10_per_second": {"r²SCAN+rVV10": null, "CCSD(T) on a cluster": 4.1, "HSE06-D3(BJ)": 4.2, "rev-vdW-DF2": 4.2, "RPBE": 2.0, "ωB97M-V": 4.5}}, {"celsius": 800, "log10_per_second": {"r²SCAN+rVV10": 4.7, "CCSD(T) on a cluster": 3.8, "HSE06-D3(BJ)": 3.9, "rev-vdW-DF2": 3.9, "RPBE": 2.1, "ωB97M-V": 4.2}, "spread_in_decades": 0.9}, {"celsius": 1000, "log10_per_second": {"r²SCAN+rVV10": 4.4, "CCSD(T) on a cluster": 3.7, "HSE06-D3(BJ)": 3.8, "rev-vdW-DF2": 3.7, "RPBE": 2.2, "ωB97M-V": 4.0}, "spread_in_decades": 0.7}]}, {"of": "From the path's start over the saddle. The molecule can desorb instead, so this doesn't rank gases by how readily they react.", "rates": [{"celsius": 400, "log10_per_second": {"r²SCAN+rVV10": 10.9, "CCSD(T) on a cluster": 9.8, "HSE06-D3(BJ)": 10.1, "rev-vdW-DF2": 10.7, "RPBE": 10.2, "ωB97M-V": 9.5}, "spread_in_decades": 1.4}, {"celsius": 600, "log10_per_second": {"r²SCAN+rVV10": 11.2, "CCSD(T) on a cluster": 10.4, "HSE06-D3(BJ)": 10.6, "rev-vdW-DF2": 11.1, "RPBE": 10.7, "ωB97M-V": 10.1}, "spread_in_decades": 1.1}, {"celsius": 800, "log10_per_second": {"r²SCAN+rVV10": 11.5, "CCSD(T) on a cluster": 10.8, "HSE06-D3(BJ)": 11.0, "rev-vdW-DF2": 11.3, "RPBE": null, "ωB97M-V": 10.6}, "spread_in_decades": 0.9}, {"celsius": 1000, "log10_per_second": {"r²SCAN+rVV10": 11.6, "CCSD(T) on a cluster": 11.0, "HSE06-D3(BJ)": 11.2, "rev-vdW-DF2": 11.5, "RPBE": null, "ωB97M-V": 10.9}, "spread_in_decades": 0.7}]}, {"of": "Backwards from the path's end over the saddle.", "rates": [{"celsius": 400, "log10_per_second": {"r²SCAN+rVV10": -1.6, "CCSD(T) on a cluster": -3.0, "HSE06-D3(BJ)": -1.7, "rev-vdW-DF2": -0.3, "RPBE": -0.8, "ωB97M-V": -3.0}, "spread_in_decades": 2.7}, {"celsius": 600, "log10_per_second": {"r²SCAN+rVV10": 1.7, "CCSD(T) on a cluster": 0.6, "HSE06-D3(BJ)": 1.6, "rev-vdW-DF2": 2.7, "RPBE": 2.3, "ωB97M-V": 0.6}, "spread_in_decades": 2.1}, {"celsius": 800, "log10_per_second": {"r²SCAN+rVV10": 3.8, "CCSD(T) on a cluster": 2.9, "HSE06-D3(BJ)": 3.7, "rev-vdW-DF2": 4.6, "RPBE": 4.3, "ωB97M-V": 2.9}, "spread_in_decades": 1.7}, {"celsius": 1000, "log10_per_second": {"r²SCAN+rVV10": 5.2, "CCSD(T) on a cluster": 4.5, "HSE06-D3(BJ)": 5.1, "rev-vdW-DF2": 5.9, "RPBE": 5.6, "ωB97M-V": 4.4}, "spread_in_decades": 1.5}]}]}, "notes": ["HSE06-D3(BJ)'s values are less sure, since the program warned of the surface before the step (dispersion reference change)."], "states": {"about": "All of these are r²SCAN+rVV10's, unless a key names another method. An atom's number is its place in the cell, and a bonded neighbour is any atom within about 1.3 times the sum of the covalent radii, which at a saddle can be a mere contact. Energies count from the surface before the step, with any arriving gas far away. An imaginary wavenumber is from DFT's curvature along a direction that the optimiser's model gave, so its size is a lower limit. Stiff vibrations are the harmonic ones above 1300 cm⁻¹, of the atoms around the reacting bonds alone. Bader's charges are left out where their basins were doubtful, and on a slab with covalent bonds between like atoms, where their signs can mislead. Löwdin's are on another scale, and are too positive by the electrons that their orbitals miss, as their mean shows. A slab's gap and edges are those of the whole thin slab at its k-points, surface states and underside included, so they aren't the material's own. Those points omit Γ, so they can overstate even the slab's gap, and serve only to compare states. Where a molecule has no bound empty level, its LUMO is a state of its box. The dipole is the whole cell's, and is positive where its positive end is on top.", "in_order": [{"state": "the surface before the step", "is": "a minimum", "bonded_neighbours_Å": {"Si11": "Si23 2.33, Si27 2.33, Ge12 2.40", "Ge12": "Si11 2.40, Si24 2.46, Si28 2.46"}, "loewdin_charges_e": {"Si11": 0.26, "Ge12": -0.19, "mean of all atoms": 0.04}, "gap_eV": {"r²SCAN+rVV10": 1.22, "HSE06-D3(BJ)": 1.63}, "band_edges_from_the_vacuum_eV": {"r²SCAN+rVV10": {"highest_filled": -5.27, "lowest_empty": -4.05}, "HSE06-D3(BJ)": {"highest_filled": -5.46, "lowest_empty": -3.83}}, "dipole_e_Å": 0.15}, {"state": "the arriving gas", "is": "a molecule of H₂O", "lengths_Å": {"O159–H160": 0.96}, "stiff_vibrations_per_cm": [1642, 3812, 3915], "bonded_neighbours_Å": {"O159": "H160 0.96, H161 0.96", "H160": "O159 0.96"}, "loewdin_charges_e": {"O159": -0.73, "H160": 0.43, "mean of all atoms": 0.04}, "homo_lumo_gap_eV": {"r²SCAN+rVV10": 7.22, "HSE06-D3(BJ)": 7.97}}, {"state": "the path's start", "is": "a minimum", "energy_eV": -0.8, "lengths_Å": {"O159–Si11": 1.99, "H160–Ge12": 2.91, "O159–H160": 0.98}, "stiff_vibrations_per_cm": [1598, 3568, 3726], "bonded_neighbours_Å": {"Si11": "O159 1.99, Si27 2.34, Si23 2.34, Ge12 2.44", "Ge12": "Si11 2.44, Si28 2.45, Si24 2.45", "O159": "H161 0.97, H160 0.98, Si11 1.99", "H160": "O159 0.98"}, "loewdin_charges_e": {"Si11": 0.38, "Ge12": -0.32, "O159": -0.57, "H160": 0.45, "mean of all atoms": 0.04}, "gap_eV": {"r²SCAN+rVV10": 1.74, "HSE06-D3(BJ)": 2.14}, "dipole_e_Å": 0.6}, {"state": "the saddle", "is": "a saddle", "energy_eV": -0.47, "lengths_Å": {"O159–Si11": 1.82, "H160–Ge12": 1.89, "O159–H160": 1.25}, "angles_deg": {"H160–O159–Si11": 86, "O159–H160–Ge12": 132}, "imaginary_wavenumber_per_cm": 1240, "stiff_vibrations_per_cm": [1312, 3729], "bonded_neighbours_Å": {"Si11": "O159 1.82, Si27 2.33, Si23 2.33, Ge12 2.43", "Ge12": "H160 1.89, Si28 2.40, Si24 2.40, Si11 2.43", "O159": "H161 0.97, H160 1.25, Si11 1.82", "H160": "O159 1.25, Ge12 1.89"}, "loewdin_charges_e": {"Si11": 0.48, "Ge12": -0.27, "O159": -0.63, "H160": 0.25, "mean of all atoms": 0.04}, "gap_eV": {"r²SCAN+rVV10": 1.91, "HSE06-D3(BJ)": 2.33}, "dipole_e_Å": 0.41}, {"state": "the path's end", "is": "a minimum", "energy_eV": -2.44, "lengths_Å": {"O159–Si11": 1.66, "H160–Ge12": 1.53, "O159–H160": 3.49}, "stiff_vibrations_per_cm": [2069, 3844], "bonded_neighbours_Å": {"Si11": "O159 1.66, Si27 2.36, Si23 2.36, Ge12 2.44", "Ge12": "H160 1.53, Si28 2.39, Si24 2.39, Si11 2.44", "O159": "H161 0.96, Si11 1.66", "H160": "Ge12 1.53"}, "loewdin_charges_e": {"Si11": 0.66, "Ge12": 0.01, "O159": -0.74, "H160": -0.01, "mean of all atoms": 0.04}, "gap_eV": {"r²SCAN+rVV10": 1.97, "HSE06-D3(BJ)": 2.43}, "dipole_e_Å": 0.19}]}, "structures": {"about": "Positions in Å of the reacting groups and the atoms that hold them, with the vacuum along +z. The slab is periodic in its plane, so two bonded atoms may be printed a cell apart. The minima and saddles are r²SCAN+rVV10's.", "the path's start": "Si11 8.62 7.68 14.74; Ge12 10.99 7.69 15.35; Si23 7.80 5.74 13.72; Si24 11.42 5.83 13.81; Si27 7.79 9.64 13.76; Si28 11.42 9.55 13.81; O159 7.92 7.56 16.60; H160 8.72 7.53 17.15; H161 7.43 6.73 16.75", "the saddle": "Si11 8.53 7.68 14.78; Ge12 10.93 7.69 15.16; Si23 7.78 5.73 13.75; Si24 11.43 5.78 13.79; Si27 7.78 9.64 13.77; Si28 11.44 9.61 13.80; O159 8.44 7.67 16.60; H160 9.69 7.62 16.58; H161 8.03 6.89 17.01", "the path's end": "Si11 8.38 7.69 15.01; Ge12 10.82 7.69 15.03; Si23 7.79 5.77 13.77; Si24 11.43 5.75 13.77; Si27 7.79 9.61 13.77; Si28 11.43 9.63 13.77; O159 7.88 7.69 16.60; H160 11.37 7.69 16.46; H161 6.94 7.67 16.76"}, "run_times": ["relaxations with the learned potential PET-MAD and D3(BJ) (158 atoms): 25 s on 8 vCPUs (Intel Xeon).", "r²SCAN+rVV10 relaxation in our DFT code, with the learned potential PET-MAD choosing the steps, 5 runs (158 to 161 atoms): 40 to 168 s each on 16 vCPUs (AMD EPYC).", "r²SCAN+rVV10 single point in our DFT code, with a search for lower electronic states, 8 runs (158 to 161 atoms): 95 to 178 s each on 16 vCPUs (AMD EPYC).", "search for the step's paths with the learned potential PET-MAD and D3(BJ) (161 atoms): 2,796 s on 16 vCPUs (Intel Xeon).", "r²SCAN+rVV10 relaxation of a molecule in our DFT code, with the learned potential PET-MAD choosing the steps (3 atoms): 17 s on 8 vCPUs (AMD EPYC).", "r²SCAN+rVV10 single point of a molecule in our DFT code, with a search for lower electronic states (3 atoms): 13 s on 8 vCPUs (AMD EPYC).", "r²SCAN+rVV10 search for saddles and their ends in our DFT code, with the learned potential PET-MAD choosing the steps (161 atoms): 881 s on 16 vCPUs (AMD EPYC).", "rev-vdW-DF2 single point of a molecule in our DFT code, with a search for lower electronic states (3 atoms): 9 s on 8 vCPUs (AMD EPYC).", "RPBE single point of a molecule in our DFT code, with a search for lower electronic states (3 atoms): 5 s on 8 vCPUs (AMD EPYC).", "HSE06-D3(BJ) single point of a molecule in our DFT code, with a search for lower electronic states (3 atoms): 10 s on 8 vCPUs (AMD EPYC).", "ωB97M-V single point of a molecule in our DFT code, with a search for lower electronic states (3 atoms): 30 s on 8 vCPUs (AMD EPYC).", "rev-vdW-DF2 single point in our DFT code, with a search for lower electronic states (158 atoms): 97 s on 16 vCPUs (AMD EPYC).", "RPBE single point in our DFT code, with a search for lower electronic states (158 atoms): 68 s on 16 vCPUs (AMD EPYC).", "HSE06-D3(BJ) single point in our DFT code, with a search for lower electronic states (158 atoms): 24 s on one H200.", "ωB97M-V single point in our DFT code, with a search for lower electronic states (158 atoms): 67 s on one H200.", "rev-vdW-DF2 single points on 3 structures in our DFT code, with a search for lower electronic states (161 atoms): 331 s on 16 vCPUs (AMD EPYC).", "RPBE single points on 3 structures in our DFT code, with a search for lower electronic states (161 atoms): 289 s on 16 vCPUs (AMD EPYC).", "HSE06-D3(BJ) single points on 3 structures in our DFT code, with a search for lower electronic states (161 atoms): 88 s on one H200.", "ωB97M-V single points on 3 structures in our DFT code, with a search for lower electronic states (161 atoms): 200 s on one H200.", "r²SCAN+rVV10 force constants by finite differences in our DFT code, 4 runs (158 to 161 atoms): 689 to 1,282 s each on 16 vCPUs (AMD EPYC).", "r²SCAN+rVV10 force constants by finite differences in our DFT code (3 atoms): 33 s on 8 vCPUs (AMD EPYC).", "single points of a molecule or a capped cluster in HSE06-D3(BJ), ωB97M-V, r²SCAN+rVV10, in a triple-zeta basis, in our DFT code, 5 runs (3 to 24 atoms): 4 to 42 s each on 8 vCPUs (AMD EPYC).", "CCSD(T) of a molecule or a capped cluster in a triple-zeta basis, with MP2 in a quadruple-zeta one, in our DFT code, 4 runs (21 to 24 atoms): 101 to 182 s each on 32 vCPUs (AMD EPYC).", "CCSD(T) of a molecule or a capped cluster in a triple-zeta basis, with MP2 in a quadruple-zeta one, in our DFT code (3 atoms): 6 s on 8 vCPUs (AMD EPYC)."]}